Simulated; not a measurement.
{"formula": "Ra2CrTaO6", "space_group": "Fm-3m", "property": "refractive index and optical absorption", "method": {"name": "r²SCAN+U by independent particles, moved to HSE06's gap, without excitons, local fields, phonons or spin–orbit coupling", "program": "dft", "known_error": "We have no test on magnets, and in our tests on 54 other crystals with direct gaps over 1.2 eV, it missed the refractive index measured below the gap by 3% on average."}, "notes": ["In a magnet one shift for all transitions is crude, and those within an ion's own shell, which colour many such crystals, are missing. Its magnetic order, with its orbitals, has less symmetry than the given structure, and so adds to any difference between polarisations. Domains, or warmth, would average that part out.", "The onsets share the error of HSE06's gap. In our tests on 44 magnetic insulators of 3d metals, HSE06 missed the measured gap, mostly an edge of absorption, by 0.7 eV on average, and was usually too wide.", "The remaining notes are on the crystal's structure and ground state.", "Nearly all the compounds of Ra from which the hull is built are copies of like elements' compounds, so a missing competing phase is likelier than usual.", "In our tests on oxides, the gap in r²SCAN with a U missed measured ones by 0.5 eV on average, and was about as often too wide as too narrow.", "r²SCAN+U can choose the wrong magnetic order, or give one to a crystal that really has none."], "caution": "Some of these results are doubtful; see the notes after them.", "values": {"refractive_index_at_long_wavelengths": 2.15, "electronic_permittivity": 4.6, "refractive_index_at_589_nm": 2.2, "abbe_number": 32, "onset_of_direct_absorption_at_1_per_μm_eV": 4.51, "onset_above_band_gap_eV": 0.39, "onset_of_direct_absorption_at_10_per_μm_eV": 5.32, "direct_absorption_at_589_nm_per_μm": 0, "efficiency_of_an_ideal_solar_cell_0.5_μm_thick_by_direct_absorption_percent": 0.0}, "structure": {"cell": {"a": 8.171}, "sites": [["Ra", "8c", 0.25, 0.25, 0.25], ["Cr", "4a", 0, 0, 0], ["Ta", "4b", 0.5, 0.5, 0.5], ["O", "24e", 0.2533, 0, 0]], "relaxed_in": "r²SCAN+U (U = 1 eV on Cr)", "starting_structure": "a guess, made by putting other elements into a known structure and scaling its cell"}, "ground_state": {"method": "r²SCAN+U", "program": "dft", "energy_above_hull_meV_per_atom": 28, "magnetic_order": "antiferromagnetic"}, "notes_on_the_results": {"notes": ["Every transition is moved up by 1.47 eV, which makes the least direct gap 4.19 eV, as in HSE06. The band gap in HSE06 is 4.12 eV, and without phonons nothing is absorbed between the two.", "The transition across r²SCAN+U's least direct gap is forbidden or nearly so: its Kane energy 2|p|²/m is under 0.01 eV. The first transition at that point whose mean Kane energy is 1 eV or more lies 1.25 eV higher.", "Direct absorption that is under 1 per μm, but can still matter in a thick piece, begins at the least direct gap of 4.19 eV.", "Some polarisation reaches 1 per μm at 4.48 eV, and at 4.66 eV all of them do, a spread of 0.18 eV.", "Up to 11 eV, the mean ε₂, smoothed by 0.1 eV, has peaks of 4.0 at 5.5 eV, 5.0 at 6.2 eV and 9.3 at 7.3 eV.", "The order of its spins splits polarisations that the given structure makes alike, so the spread of the onsets is unsure, and the birefringence may owe something to that order.", "The remaining notes are on the crystal's structure and ground state.", "The crystal lies 28 meV per atom above another structure of this formula, one built by analogy with a form of Ba₂CrTaO₆, in space group P6_3/mmc.", "In rougher runs, whose k-points may differ, another magnetic order lies only 0.8 meV per Cr above the one that is given, and has a gap in r²SCAN+U that is about 0.4 eV wider."]}, "run_times": {"this_property": ["HSE06 single point with band energies (20 atoms, 32 k-points, bands at 3 k-points, spin-polarised): 56 s on 32 vCPUs (Intel Xeon).", "r²SCAN+U single point with independent-particle optics, 2 runs (20 atoms, 216 k-points, spin-polarised): 71 s (1 k-point for the optics, 72 empty bands) and 13 min (100 empty bands, k·p interpolation between the k-points) on 16 vCPUs (Intel Xeon).", "Together these used 4.4 vCPU-hours."]}}